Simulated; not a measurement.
{"material": "amorphous SiO₂/largely crystalline HfO₂ with an oxide layer of 75% Y and 25% Rb", "family": "dipole layers between amorphous silica and largely crystalline hafnia", "design": {"dopant": "Y", "codopant": "Rb", "share": 25}, "added_cations_1e14_per_cm2": {"Rb": 1.81, "Y": 5.44}, "method": "Learned potentials made this structure. NEP89 quenched the two films, and PET-MAD relaxed them, and then, with every mass set to 25 u, melted the middle of the stack at 5000 K, held it at 3200 K for 4.5 ps, cooled it to 1400 K in 9 ps and then to 100 K, and relaxed it. r²SCAN at 500 eV (PAW, Γ point, dipole correction) then relaxed it for up to 12 steps, towards 0.12 eV/Å. Atoms tagged 0 stayed where the potentials put them, and those tagged 2 moved as one body. The undoped stacks' and crystalline oxides' values were calculated beforehand in the DFT code, with the same PAW files. A threshold shift is the vacuum step of a blank, which is the same stack with a layer of HfO₂, less this stack's.", "check_against_measurements": "This method missed its check: for six elements, differences between mean shifts were 0.32 V off, where 0.25 was allowed and predicting no change gives 0.44. That supports a large change's direction, and not its size. The other quantities are unchecked. No measured shift was compared for Rb. Measured with Y alone, in other stacks: −0.14 V for 0.1 nm of its oxide, and −0.22 V for 0.7 nm (Zheng et al., IEEE Transactions on Electron Devices, 2022).", "limits": "There is no silicon channel, gate metal or fixed charge, and the layer was put at the interface by hand. The potentials have no explicit long-range electrostatics. PET-MAD's energies favour large dipoles more than r²SCAN's do, so it probably exaggerates differences between layers. The slab's free faces can set its gap. The melt's height is fixed by an assumed volume for each oxide, which the added thickness mostly repeats.", "note": "This is one small glass. Its step scatters from glass to glass by 0.6 to 1.2 V, depending on the layer, so only the mean of many is a prediction. A state's shares are as the DFT code divides it among the atoms, and another division would give other shares.", "zero_of_the_shifts": "The blank only adds HfO₂ to HfO₂, which should shift nothing, yet its vacuum step lies 0.26 ± 0.05 V from that of the stack with no layer, for an unknown cause. So the zero of these shifts is unsure by about that much, and those from the blank were mostly more negative than the measured ones.", "threshold_shift_of_all_cells_V": {"mean": -1.014, "standard_error": 0.09, "cells": 125, "mean_from_the_stack_with_no_layer": -0.749}, "r2SCAN": {"vacuum_step_hafnia_less_silica_eV": -0.496, "slab_gap_eV": 4.246, "highest_filled_state_shares": {"Si": 0.01, "O": 0.94, "Hf": 0.01, "Y": 0.05, "Rb": 0.0}, "lowest_empty_state_shares": {"Si": 0.02, "O": 0.43, "Hf": 0.54, "Y": 0.01, "Rb": 0.01}, "threshold_shift_V": -1.37, "largest_force_left_eV_per_angstrom": 0.167, "dopants": {"Rb": {"effective_coordination_number": 7.19, "oxygen_bond_angstrom": 3.05, "share_of_its_oxygens_on_Si": 0.93, "share_of_its_oxygens_on_Hf": 0.13}, "Y": {"effective_coordination_number": 4.84, "oxygen_bond_angstrom": 2.263, "share_of_its_oxygens_on_Si": 0.48, "share_of_its_oxygens_on_Hf": 0.56}}, "Si_O_Si_bridges": 42, "oxygens_on_one_Si": 12, "O_O_bonds": 0}, "structure_from_the_learned_potentials": {"cell_angstrom": [10.5, 10.5, 29.0], "elements": "Si O O O O Si O Si O O O O O O O O Si O O O O Si Si O Si Si Si Si O O O O O O O O O Si O O O Si Si O O O Si O Si Si Si Si O O Si O O O O O O O Si Si O O Si Si O Si O O O O O O O Hf O O O O O O Hf Hf Hf Hf Hf Hf Hf O O Hf Hf Hf Hf Hf Hf Hf Hf Hf Hf O O O O O Hf O O O Hf O O Hf O O O O O O O O O O O O O Hf O O Hf O O O O O Hf O O O O O O Y O Y Y O Y O Rb O O Rb O O Y Y O O", "tags": "000001100110010111111111100010001000000110111110011101001001010011111110221112121112121112222121111112212212211121221112221222122211222211122112111111111111111111", "positions_angstrom": [[9.438, 1.567, 7.298], [3.667, 6.087, 7.458], [10.252, 8.343, 5.678], [7.912, 2.169, 7.451], [0.241, 3.894, 8.58], [2.362, 5.584, 11.48], [4.722, 2.423, 13.75], [0.986, 3.529, 7.206], [6.335, 0.138, 7.213], [7.198, 5.201, 13.923], [5.65, 9.38, 10.297], [3.45, 8.221, 8.981], [4.907, 9.695, 5.321], [1.318, 2.255, 10.556], [9.073, 8.654, 8.177], [1.713, 2.899, 13.164], [1.12, 4.304, 13.751], [7.943, 0.01, 10.494], [1.378, 5.801, 10.146], [4.753, 10.226, 13.359], [9.369, 7.579, 14.284], [6.081, 7.778, 10.531], [7.584, 0.421, 16.221], [1.163, 5.471, 12.644], [10.43, 5.109, 9.72], [6.342, 1.71, 7.568], [2.511, 9.424, 8.391], [1.383, 8.343, 5.881], [8.727, 9.78, 12.961], [2.467, 2.821, 7.328], [5.47, 8.047, 7.261], [5.261, 2.635, 6.752], [8.433, 1.832, 16.139], [9.355, 0.16, 6.518], [1.267, 4.969, 6.532], [10.402, 2.577, 6.442], [9.43, 6.233, 8.918], [3.481, 10.419, 5.733], [10.253, 1.352, 8.692], [1.792, 10.334, 9.482], [5.187, 6.666, 9.626], [2.72, 5.62, 6.211], [4.706, 1.207, 12.738], [9.485, 4.735, 10.974], [6.069, 1.531, 9.192], [6.442, 7.291, 11.989], [2.408, 2.644, 11.686], [7.583, 8.795, 5.933], [6.082, 9.27, 6.398], [6.352, 0.367, 10.378], [4.863, 9.763, 14.938], [8.917, 7.67, 9.403], [2.229, 6.995, 5.448], [5.156, 8.185, 14.983], [9.071, 9.065, 6.589], [2.196, 9.582, 5.162], [3.405, 1.393, 11.75], [1.453, 8.596, 7.487], [3.56, 4.339, 5.545], [7.361, 7.53, 9.573], [3.37, 10.364, 7.373], [9.48, 8.299, 10.81], [4.518, 7.212, 8.27], [3.714, 2.834, 6.232], [10.371, 0.263, 11.171], [10.088, 4.202, 14.265], [9.104, 9.798, 11.397], [9.407, 9.175, 14.384], [6.16, 0.148, 15.521], [0.684, 0.918, 9.944], [5.993, 1.225, 11.698], [3.457, 1.497, 5.302], [0.197, 9.745, 21.811], [3.701, 1.971, 22.019], [0.486, 8.606, 17.95], [1.903, 0.565, 19.938], [7.094, 8.39, 18.157], [7.2, 0.498, 23.4], [5.386, 3.375, 20.123], [7.196, 9.744, 21.813], [3.591, 3.421, 18.223], [5.458, 5.896, 20.026], [1.872, 3.366, 20.148], [5.448, 6.905, 23.831], [7.187, 4.719, 19.672], [3.699, 0.497, 23.398], [8.915, 1.975, 18.426], [7.252, 9.776, 19.641], [2.034, 7.319, 18.555], [1.948, 8.336, 22.295], [8.949, 3.089, 22.315], [8.947, 4.463, 23.784], [1.95, 1.648, 23.835], [0.236, 4.404, 16.399], [5.449, 8.335, 22.295], [0.175, 9.873, 19.64], [1.926, 2.087, 18.522], [5.301, 2.151, 18.413], [5.388, 7.27, 18.525], [3.678, 4.774, 19.733], [3.724, 10.021, 19.684], [7.198, 5.755, 23.41], [3.698, 5.756, 23.409], [5.45, 8.562, 20.164], [8.948, 6.904, 23.83], [5.447, 9.71, 23.762], [0.683, 5.865, 17.751], [1.946, 4.463, 23.784], [5.45, 3.087, 22.316], [3.677, 6.12, 18.176], [8.524, 9.665, 15.708], [3.592, 0.928, 18.157], [0.198, 5.754, 23.408], [3.682, 8.604, 18.237], [3.696, 4.495, 21.83], [0.199, 0.498, 23.398], [8.916, 0.602, 19.87], [7.379, 0.499, 17.873], [8.981, 5.245, 16.461], [0.197, 4.496, 21.829], [5.448, 4.463, 23.784], [7.199, 4.497, 21.829], [1.912, 8.561, 20.171], [0.199, 1.973, 22.02], [8.951, 9.708, 23.763], [1.947, 6.904, 23.829], [5.538, 2.641, 16.529], [3.699, 7.219, 22.014], [0.197, 7.218, 22.012], [8.949, 8.334, 22.296], [8.955, 5.833, 19.529], [6.77, 5.834, 17.859], [1.95, 3.087, 22.315], [8.949, 1.647, 23.837], [7.198, 7.218, 22.012], [7.2, 1.973, 22.021], [8.998, 3.339, 20.182], [0.34, 9.86, 14.549], [0.156, 4.748, 19.746], [5.451, 1.648, 23.838], [1.95, 9.71, 23.764], [1.883, 5.899, 20.023], [9.009, 8.597, 20.089], [3.694, 9.744, 21.81], [4.867, 5.046, 15.317], [8.927, 5.901, 13.021], [0.216, 0.794, 18.052], [5.161, 6.468, 13.674], [6.834, 4.406, 16.027], [3.478, 10.242, 15.618], [1.479, 0.04, 16.148], [5.551, 0.548, 19.733], [8.294, 2.229, 13.171], [1.877, 4.716, 15.131], [3.505, 6.497, 12.07], [7.084, 4.585, 9.202], [3.02, 4.074, 11.263], [0.04, 3.37, 18.17], [3.727, 3.238, 15.506], [8.897, 7.109, 17.738], [7.251, 3.204, 18.335], [1.702, 2.321, 16.424]]}, "structure_after_r2SCAN": {"cell_angstrom": [10.5, 10.5, 29.0], "elements": "Si O O O O Si O Si O O O O O O O O Si O O O O Si Si O Si Si Si Si O O O O O O O O O Si O O O Si Si O O O Si O Si Si Si Si O O Si O O O O O O O Si Si O O Si Si O Si O O O O O O O Hf O O O O O O Hf Hf Hf Hf Hf Hf Hf O O Hf Hf Hf Hf Hf Hf Hf Hf Hf Hf O O O O O Hf O O O Hf O O Hf O O O O O O O O O O O O O Hf O O Hf O O O O O Hf O O O O O O Y O Y Y O Y O Rb O O Rb O O Y Y O O", "tags": "000001100110010111111111100010001000000110111110011101001001010011111110221112121112121112222121111112212212211121221112221222122211222211122112111111111111111111", "positions_angstrom": [[9.438, 1.567, 7.298], [3.667, 6.087, 7.458], [10.252, 8.343, 5.678], [7.912, 2.169, 7.451], [0.241, 3.894, 8.58], [2.336, 5.621, 11.306], [4.616, 2.334, 13.568], [0.986, 3.529, 7.206], [6.335, 0.138, 7.213], [6.901, 4.932, 13.571], [5.62, 9.331, 10.319], [3.45, 8.221, 8.981], [4.907, 9.695, 5.321], [1.196, 2.248, 10.577], [9.073, 8.654, 8.177], [1.754, 2.973, 13.061], [1.024, 4.368, 13.576], [7.948, -0.06, 10.401], [1.326, 5.828, 10.032], [4.468, 10.102, 13.033], [8.889, 7.42, 14.424], [6.069, 7.727, 10.518], [7.202, 0.393, 15.915], [1.238, 5.552, 12.535], [10.366, 5.097, 9.684], [6.342, 1.71, 7.568], [2.511, 9.424, 8.391], [1.383, 8.343, 5.881], [8.569, 9.598, 12.849], [2.467, 2.821, 7.328], [5.47, 8.047, 7.261], [5.261, 2.635, 6.752], [7.938, 1.855, 15.777], [9.355, 0.16, 6.518], [1.267, 4.969, 6.532], [10.402, 2.577, 6.442], [9.43, 6.233, 8.918], [3.481, 10.419, 5.733], [10.253, 1.352, 8.692], [1.786, 10.335, 9.487], [5.19, 6.631, 9.608], [2.72, 5.62, 6.211], [4.634, 1.132, 12.553], [9.48, 4.726, 10.983], [6.042, 1.483, 9.193], [6.439, 7.166, 11.962], [2.387, 2.673, 11.558], [7.583, 8.795, 5.933], [6.082, 9.27, 6.398], [6.36, 0.292, 10.33], [4.513, 9.707, 14.638], [8.892, 7.638, 9.368], [2.229, 6.995, 5.448], [4.713, 8.122, 14.829], [9.071, 9.065, 6.589], [2.196, 9.582, 5.162], [3.45, 1.478, 11.459], [1.453, 8.596, 7.487], [3.56, 4.339, 5.545], [7.342, 7.587, 9.566], [3.37, 10.364, 7.373], [9.501, 8.224, 10.774], [4.518, 7.212, 8.27], [3.714, 2.834, 6.232], [10.33, 0.201, 11.168], [9.956, 4.201, 13.924], [9.077, 9.703, 11.326], [9.129, 9.011, 14.318], [5.863, 0.014, 15.14], [0.644, 0.883, 9.944], [6.036, 1.145, 11.672], [3.457, 1.497, 5.302], [-0.267, 9.618, 21.445], [3.238, 1.844, 21.653], [0.156, 8.587, 17.552], [1.438, 0.442, 19.614], [6.657, 8.262, 17.759], [6.736, 0.372, 23.033], [4.917, 3.257, 19.782], [6.732, 9.617, 21.446], [3.143, 3.288, 17.866], [5.019, 5.776, 19.603], [1.433, 3.269, 19.809], [4.984, 6.778, 23.464], [6.735, 4.621, 19.306], [3.236, 0.37, 23.032], [8.48, 1.889, 18.174], [6.813, 9.617, 19.269], [1.578, 7.201, 18.178], [1.484, 8.209, 21.929], [8.485, 2.962, 21.949], [8.483, 4.336, 23.418], [1.486, 1.522, 23.469], [-0.104, 4.223, 16.107], [4.985, 8.208, 21.929], [-0.289, 9.749, 19.287], [1.458, 1.978, 18.238], [4.842, 1.996, 18.128], [4.947, 7.14, 18.091], [3.228, 4.658, 19.368], [3.255, 9.86, 19.326], [6.734, 5.628, 23.043], [3.234, 5.629, 23.043], [4.979, 8.41, 19.759], [8.484, 6.777, 23.464], [4.983, 9.583, 23.396], [0.181, 5.784, 17.398], [1.482, 4.336, 23.418], [4.986, 2.96, 21.95], [3.218, 5.998, 17.803], [8.265, 9.709, 15.522], [3.098, 0.786, 17.825], [-0.266, 5.628, 23.042], [3.202, 8.506, 17.809], [3.233, 4.368, 21.464], [-0.264, 0.372, 23.032], [8.446, 0.485, 19.566], [6.968, 0.425, 17.55], [8.569, 4.926, 16.08], [-0.266, 4.37, 21.462], [4.984, 4.336, 23.417], [6.735, 4.37, 21.463], [1.474, 8.432, 19.804], [-0.265, 1.847, 21.653], [8.488, 9.581, 23.397], [1.483, 6.778, 23.462], [5.104, 2.379, 16.245], [3.235, 7.092, 21.647], [-0.266, 7.091, 21.645], [8.485, 8.207, 21.929], [8.486, 5.718, 19.116], [6.355, 5.696, 17.43], [1.487, 2.96, 21.949], [8.486, 1.52, 23.471], [6.734, 7.091, 21.646], [6.737, 1.846, 21.654], [8.536, 3.235, 19.83], [0.134, 9.512, 14.435], [-0.306, 4.684, 19.412], [4.988, 1.521, 23.471], [1.486, 9.583, 23.397], [1.43, 5.789, 19.655], [8.561, 8.48, 19.728], [3.23, 9.617, 21.444], [4.555, 4.853, 15.02], [8.586, 5.856, 12.868], [-0.256, 0.717, 17.757], [4.945, 6.386, 13.574], [6.5, 4.03, 15.676], [3.17, 10.354, 15.24], [1.213, -0.175, 16.015], [5.092, 0.386, 19.374], [8.56, 2.084, 12.902], [1.628, 4.699, 15.036], [3.547, 6.492, 11.824], [5.823, 4.06, 10.776], [2.976, 4.094, 11.074], [-0.377, 3.266, 17.894], [3.342, 3.049, 15.248], [8.386, 6.868, 17.193], [6.781, 3.084, 18.01], [1.224, 2.22, 16.113]]}, "run_times": ["melt and quench of 2 cells with the learned potential PET-MAD, 64 runs (162 atoms): 2,376 to 4,956 s each on 4 vCPUs (AMD EPYC, Intel Xeon).", "r²SCAN relaxation, 126 runs (162 atoms): 130 to 880 s each on 16 vCPUs (AMD EPYC, Intel Xeon).", "HSE06 single point, 4 runs (162 atoms): 788 to 1,684 s each on 16 vCPUs (Intel Xeon)."]}